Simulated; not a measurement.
{"formula": "Na5Nd4Si4O16F", "space_group": "I-4", "property": "point defect", "of": {"defect": "S on F's site"}, "method": {"name": "HSE06 supercell at one k-point, with the atoms held where r²SCAN left them after a search in PBEsol, and corrected for its size", "program": "VASP 6.6.1, with our DFT code for the band gap and the permittivities, and pydefect 0.10.1 for the correction"}, "notes": ["Charges from +3 to −1 were calculated, in a supercell of 90 atoms whose images lie 11.8 Å apart. There, at one mean-value k-point, away from Γ, VASP relaxed 19 defect structures with PBEsol, and then, with r²SCAN, the best at each charge that the defect held. A relaxation stops, often at its first step in the second functional, once it is predicted to gain under 4 meV more in the first or 8 meV in the second, and that gain is counted. One that runs out of steps may have up to 50 meV left. The size correction (after Kumagai and Oba) uses a static permittivity of 10.3 to 16.3 by axis.", "The remaining notes are on the crystal's structure and ground state.", "Nd is calculated as trivalent, with its 4f electrons held in the core, so their moment and levels are left out. Its PAW file is pslibrary's, regenerated with an added f projector that was set by agreement with VASP.", "The gap in r²SCAN is usually too narrow, but the 4f levels that are left out, above all Pr's and Tb's, can really lie inside a wide gap, and make the real one narrower still."], "caution": "Some of these results are doubtful; see the notes after them.", "values": {"host_band_gap_eV": 6.32, "stable_charges": [3, 1, -1], "further_charges_may_be_stable": true, "transition_levels": [{"charges": "+3/+1", "above_valence_band_eV": 1.55, "below_conduction_band_eV": 4.77}, {"charges": "+1/-1", "above_valence_band_eV": 2.41, "below_conduction_band_eV": 3.91}]}, "structure": {"cell": {"a": 11.922, "c": 5.483}, "sites": [["Na", "2a", 0, 0, 0], ["Na", "8g", 0.0887, 0.3944, 0.4849], ["Nd", "8g", 0.1171, 0.8159, 0.4788], ["Si", "8g", 0.1016, 0.2476, 0.9905], ["O", "8g", 0.0362, 0.2155, 0.7396], ["O", "8g", 0.0464, 0.184, 0.2231], ["O", "8g", 0.106, 0.3835, 0.0293], ["O", "8g", 0.2021, 0.7697, 0.0532], ["F", "2b", 0, 0, 0.5]], "relaxed_in": "r²SCAN", "starting_structure": "a calculated one from the Materials Project"}, "ground_state": {"method": "r²SCAN", "program": "our DFT code", "energy_above_hull_meV_per_atom": 0, "magnetic_order_without_4f_moments": "none"}, "notes_on_the_results": {"notes": ["VASP then ran HSE06 on five of the defect's structures and on the perfect cell, with the atoms held. Those are the states that were stable in r²SCAN or might become so, and the hybrid hasn't tested any other charge. The valence-band top is the perfect cell's highest level, moved by r²SCAN's step from its k-point to the true top, and the gap of 6.3 eV is HSE06's by our DFT code. The 4f electrons of Nd are held in the core, so any band edge, level or trapping that they would bring is left out.", "As the Fermi level rises through the gap, the defect's charge goes from +3 to +1, then −1. (+3/+1) lies 1.55 eV above the valence-band top and 4.77 eV below the conduction-band bottom. It takes more than one electron at once (negative U), and there the charge +2 lies 0.40 eV higher. (+1/−1) lies 2.41 eV above the valence-band top and 3.91 eV below the conduction-band bottom. It takes more than one electron at once (negative U), and there the charge 0 lies 0.23 eV higher.", "Counting from the valence-band top, the study from r²SCAN's energies, in the same gap, has (+3/+1) at 1.48 eV; (+1/−1) at 2.35 eV.", "At a charge of −1, it has 1 Na at 2.54 Å, 4 Nd at 2.73 to 2.78 Å and 4 O at 2.95 to 3.04 Å, where F had 4 Nd at 2.60 Å, 8 O at 2.72 to 2.92 Å and 2 Na at 2.74 Å (of which 1 Na is now 3.27 Å away and 4 O are now 3.18 to 3.26 Å away), and lies 0.8 Å off the site. At a charge of +1, it has 4 O at 1.78 to 3.03 Å, 1 Na at 2.42 Å and 1 Nd at 2.79 Å, where F had 4 Nd at 2.60 Å, 8 O at 2.72 to 2.92 Å and 2 Na at 2.74 Å (of which 1 Na is now 4.09 Å away, 3 Nd are now 2.88 to 3.29 Å away and 4 O are now 3.25 to 3.76 Å away), and lies 1.3 Å off the site, and one Na atom has moved 0.9 Å away from the defect's site. At a charge of +3, it has 4 O at 1.69 to 2.64 Å and 1 Na at 2.45 Å, where F had 4 Nd at 2.60 Å, 8 O at 2.72 to 2.92 Å and 2 Na at 2.74 Å (of which 1 Na is now 4.59 Å away, 4 Nd are now 2.96 to 3.46 Å away and 4 O are now 3.50 to 3.95 Å away), and lies 1.5 Å off the site, and one Na atom has moved 1.1 Å away from the defect's site.", "At a charge of +3, HSE06 leaves a force of 1.0 eV/Å, net of any in the perfect cell, on an atom, so that state might gain up to some tenths of an eV by relaxing.", "At a charge of +3 and +1 at least one starting structure didn't settle, or rearranged the whole cell, and is left out.", "No charge more positive than +3 was calculated, though it may reach one, so a level may be missing. Only the nearest neighbours are listed, so longer bonds may be left out.", "HSE06 often makes so wide a gap too narrow, by a few tenths of an eV or, in the widest, by over 2 eV, so levels may lie further from one edge or both than is given, and one just inside the true gap may be missed."], "on_the_method": {"known_error": "Only two deep acceptors' levels were checked, which were 0.06 and 0.13 eV deeper than measured."}}, "run_times": {"this_property": ["Our DFT code, r²SCAN single point (30 atoms, 24 k-points): 17 s on 4 vCPUs (AMD EPYC).", "Our DFT code, HSE06 single point with band energies (30 atoms, 24 k-points, bands at 1 k-point): 2.0 min on 16 vCPUs (AMD EPYC).", "Our DFT code, r²SCAN single point with band energies (30 atoms, 81 k-points, bands at 4 k-points): 13 s on 16 vCPUs (AMD EPYC).", "Our DFT code, r²SCAN DFPT Γ-point phonons, permittivity and Born charges with their ground state (30 atoms, 24 k-points): 16 min on 16 vCPUs (AMD EPYC).", "pydefect, finite-size charge corrections, 23 runs: 2 to 3 s each on 4 vCPUs, summing to 55 s.", "Its runs, timed or not, include those on the perfect crystal, and the semilocal search for the defect's structures."]}}